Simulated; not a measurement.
{"material": "amorphous SiO₂/largely crystalline HfO₂ with an oxide layer of 75% Ti and 25% Ga", "family": "dipole layers between amorphous silica and largely crystalline hafnia", "design": {"dopant": "Ga", "codopant": "Ti", "share": 75}, "added_cations_1e14_per_cm2": {"Ga": 1.81, "Ti": 5.44}, "method": "Learned potentials made this structure. NEP89 quenched the two films, and PET-MAD relaxed them, and then, with every mass set to 25 u, melted the middle of the stack at 5000 K, held it at 3200 K for 4.5 ps, cooled it to 1400 K in 9 ps and then to 100 K, and relaxed it. r²SCAN at 500 eV (PAW, Γ point, dipole correction) then relaxed it for up to 12 steps, towards 0.12 eV/Å. Atoms tagged 0 stayed where the potentials put them, and those tagged 2 moved as one body. The undoped stacks' and crystalline oxides' values were calculated beforehand in the DFT code, with the same PAW files. A threshold shift is the vacuum step of a blank, which is the same stack with a layer of HfO₂, less this stack's.", "check_against_measurements": "This method missed its check: for six elements, differences between mean shifts were 0.32 V off, where 0.25 was allowed and predicting no change gives 0.44. That supports a large change's direction, and not its size. The other quantities are unchecked. No measured shift was compared for Ga. Measured with Ti alone, in other stacks: about +0.25 V for 1 nm of its oxide (Maeng et al., Applied Physics Letters 96, 082905, 2010).", "limits": "There is no silicon channel, gate metal or fixed charge, and the layer was put at the interface by hand. The potentials have no explicit long-range electrostatics. PET-MAD's energies favour large dipoles more than r²SCAN's do, so it probably exaggerates differences between layers. The slab's free faces can set its gap. The melt's height is fixed by an assumed volume for each oxide, which the added thickness mostly repeats.", "note": "This is one small glass. Its step scatters from glass to glass by 0.6 to 1.2 V, depending on the layer, so only the mean of many is a prediction. A state's shares are as the DFT code divides it among the atoms, and another division would give other shares.", "zero_of_the_shifts": "The blank only adds HfO₂ to HfO₂, which should shift nothing, yet its vacuum step lies 0.26 ± 0.05 V from that of the stack with no layer, for an unknown cause. So the zero of these shifts is unsure by about that much, and those from the blank were mostly more negative than the measured ones.", "threshold_shift_of_all_cells_V": {"mean": 0.003, "standard_error": 0.065, "cells": 126, "mean_from_the_stack_with_no_layer": 0.259}, "r2SCAN": {"vacuum_step_hafnia_less_silica_eV": -0.762, "slab_gap_eV": 2.42, "highest_filled_state_shares": {"O": 0.95, "Si": 0.0, "Hf": 0.05, "Ti": 0.0, "Ga": 0.0}, "lowest_empty_state_shares": {"O": 0.17, "Si": 0.01, "Hf": 0.01, "Ti": 0.81, "Ga": 0.0}, "threshold_shift_V": -0.66, "largest_force_left_eV_per_angstrom": 0.109, "dopants": {"Ga": {"effective_coordination_number": 3.89, "oxygen_bond_angstrom": 1.859, "share_of_its_oxygens_on_Si": 0.25, "share_of_its_oxygens_on_Hf": 0.88}, "Ti": {"effective_coordination_number": 4.7, "oxygen_bond_angstrom": 1.888, "share_of_its_oxygens_on_Si": 0.55, "share_of_its_oxygens_on_Hf": 0.45}}, "Si_O_Si_bridges": 41, "oxygens_on_one_Si": 14, "O_O_bonds": 0}, "structure_from_the_learned_potentials": {"cell_angstrom": [10.5, 10.5, 29.0], "elements": "O O Si O O O O O O Si Si O Si Si Si O O O Si O O O Si O O O Si Si O O Si O O O Si O Si O O Si O O O O O Si O Si O Si Si O O Si Si Si O O O O O Si O O O O Si Si O O O O Hf Hf O Hf O O Hf O Hf O O Hf Hf O Hf O Hf O O O O O O Hf O O O O O Hf O Hf O O Hf Hf O O Hf O O O O O O O O O Hf O O O O Hf O O Hf Hf Hf O O Hf O Hf Hf O O O O O Hf O Ti Ti O Ga O O O O O O Ti O O Ga O O Ti O Ti Ti O O O", "tags": "10000100011111010100010000011110100100011101110110011100100100010010101011121212111122212122221111112211112121212221212212112212111122222222112211111111111111111111111", "positions_angstrom": [[4.945, 4.282, 10.22], [2.27, 1.735, 8.503], [4.449, 5.534, 6.306], [8.019, 7.15, 5.313], [8.524, 3.012, 6.537], [0.428, 4.508, 10.63], [5.318, 6.712, 5.565], [0.569, 9.319, 8.753], [6.514, 10.289, 7.803], [2.984, 0.78, 9.663], [1.097, 5.699, 14.393], [5.892, 9.015, 9.93], [9.366, 10.358, 13.476], [0.784, 1.003, 11.71], [6.81, 8.898, 8.621], [8.583, 1.252, 13.105], [5.598, 1.404, 5.94], [8.346, 9.003, 9.241], [6.651, 0.181, 6.205], [6.735, 7.722, 7.511], [9.37, 0.597, 7.957], [4.681, 0.372, 12.945], [8.494, 4.187, 7.65], [1.124, 5.967, 8.428], [9.398, 8.479, 7.004], [2.342, 7.92, 7.282], [1.857, 1.486, 6.915], [9.883, 3.33, 10.249], [4.317, 1.352, 10.383], [1.742, 4.188, 14.12], [7.788, 2.437, 12.276], [7.057, 4.287, 8.35], [4.606, 2.896, 12.684], [2.818, 5.676, 6.212], [5.484, 4.293, 8.695], [1.083, 1.87, 13.062], [4.62, 2.615, 6.438], [8.17, 0.663, 5.768], [8.886, 5.684, 7.234], [5.313, 8.159, 11.159], [4.336, 5.5, 12.553], [5.222, 6.714, 10.476], [1.88, 10.378, 6.683], [0.736, 6.798, 13.296], [0.029, 1.888, 10.596], [1.122, 5.866, 10.051], [4.791, 5.529, 7.901], [0.529, 3.04, 14.01], [3.852, 8.578, 11.747], [1.972, 9.331, 7.917], [1.638, 6.504, 6.962], [8.499, 3.262, 11.072], [10.48, 10.188, 12.257], [4.206, 5.552, 10.941], [9.27, 1.555, 6.633], [6.573, 7.714, 5.891], [0.266, 7.114, 10.675], [0.367, 1.914, 6.356], [4.869, 4.063, 5.706], [6.576, 1.627, 11.575], [4.868, 2.918, 8.04], [9.285, 6.987, 6.352], [3.149, 9.836, 8.909], [7.166, 3.638, 13.226], [9.59, 3.572, 8.678], [6.321, 9.27, 5.418], [4.988, 1.552, 11.858], [9.541, 9.507, 8.26], [2.087, 0.488, 10.978], [3.066, 2.214, 6.118], [2.674, 5.798, 10.524], [0.346, 6.641, 5.96], [5.16, 10.234, 19.503], [8.446, 0.302, 18.898], [10.19, 5.912, 20.104], [3.141, 0.763, 22.15], [10.114, 0.566, 20.044], [8.39, 9.854, 21.671], [5.097, 4.351, 19.47], [6.639, 7.449, 23.684], [1.166, 9.902, 19.434], [1.368, 0.403, 17.598], [8.989, 5.964, 17.674], [5.631, 8.69, 16.98], [10.14, 6.01, 22.161], [3.136, 4.636, 23.635], [8.394, 3.346, 23.257], [2.403, 6.248, 15.21], [4.892, 8.597, 23.255], [9.816, 3.722, 18.884], [1.392, 7.126, 21.869], [4.889, 1.881, 21.864], [4.891, 7.128, 21.866], [3.138, 9.886, 23.618], [8.085, 4.176, 15.784], [8.42, 5.137, 19.498], [9.565, 9.216, 18.228], [10.322, 5.321, 15.313], [8.728, 6.202, 12.432], [4.844, 4.28, 15.227], [10.139, 7.448, 23.684], [3.141, 6.009, 22.161], [2.073, 2.876, 19.251], [3.147, 1.596, 18.107], [7.583, 8.882, 15.844], [4.456, 0.003, 17.595], [6.64, 6.013, 22.158], [1.235, 4.578, 19.498], [10.144, 2.196, 23.678], [2.774, 9.101, 14.454], [8.391, 8.6, 23.256], [4.447, 4.962, 17.625], [8.396, 4.605, 21.678], [1.395, 1.88, 21.859], [1.386, 9.852, 21.671], [6.45, 6.876, 17.071], [6.643, 9.892, 23.627], [3.588, 7.758, 17.05], [4.896, 9.853, 21.672], [10.145, 4.638, 23.635], [9.14, 7.813, 16.792], [3.141, 2.193, 23.684], [6.89, 4.14, 18.272], [2.977, 2.563, 16.401], [4.886, 4.602, 21.678], [4.89, 3.345, 23.259], [6.778, 0.81, 20.069], [6.641, 4.639, 23.629], [3.034, 4.454, 16.298], [6.343, 5.043, 16.525], [9.815, 4.015, 16.892], [6.574, 5.735, 20.102], [8.389, 7.129, 21.867], [10.142, 0.761, 22.151], [6.64, 2.199, 23.68], [1.391, 8.596, 23.256], [6.64, 0.763, 22.152], [3.143, 7.446, 23.687], [10.14, 9.89, 23.626], [8.392, 1.88, 21.864], [0.541, 8.037, 16.228], [3.053, 0.27, 19.872], [1.393, 3.345, 23.257], [1.391, 4.601, 21.676], [7.154, 7.903, 14.263], [2.272, 8.058, 15.824], [9.052, 1.526, 17.427], [10.457, 0.85, 16.436], [6.135, 8.294, 12.571], [3.186, 5.687, 19.831], [8.638, 6.915, 14.925], [1.726, 8.085, 19.153], [9.991, 10.409, 14.95], [4.918, 8.276, 19.152], [9.881, 7.467, 12.247], [0.242, 2.583, 15.581], [6.613, 5.865, 14.297], [3.356, 7.361, 18.93], [8.647, 8.892, 13.209], [6.844, 9.659, 18.252], [5.381, 4.346, 13.478], [1.314, 4.78, 17.42], [4.326, 9.188, 13.421], [8.503, 5.136, 14.132], [9.736, 3.785, 13.416], [5.359, 8.528, 14.908], [4.725, 2.47, 19.076]]}, "structure_after_r2SCAN": {"cell_angstrom": [10.5, 10.5, 29.0], "elements": "O O Si O O O O O O Si Si O Si Si Si O O O Si O O O Si O O O Si Si O O Si O O O Si O Si O O Si O O O O O Si O Si O Si Si O O Si Si Si O O O O O Si O O O O Si Si O O O O Hf Hf O Hf O O Hf O Hf O O Hf Hf O Hf O Hf O O O O O O Hf O O O O O Hf O Hf O O Hf Hf O O Hf O O O O O O O O O Hf O O O O Hf O O Hf Hf Hf O O Hf O Hf Hf O O O O O Hf O Ti Ti O Ga O O O O O O Ti O O Ga O O Ti O Ti Ti O O O", "tags": "10000100011111010100010000011110100100011101110110011100100100010010101011121212111122212122221111112211112121212221212212112212111122222222112211111111111111111111111", "positions_angstrom": [[4.93, 4.307, 10.215], [2.27, 1.735, 8.503], [4.449, 5.534, 6.306], [8.019, 7.15, 5.313], [8.524, 3.012, 6.537], [0.382, 4.546, 10.64], [5.318, 6.712, 5.565], [0.569, 9.319, 8.753], [6.514, 10.289, 7.803], [2.977, 0.779, 9.658], [1.034, 5.776, 14.283], [5.869, 9.045, 9.9], [9.31, 10.391, 13.409], [0.774, 1.035, 11.688], [6.81, 8.898, 8.621], [8.542, 1.296, 13.066], [5.598, 1.404, 5.94], [8.345, 9.002, 9.242], [6.651, 0.181, 6.205], [6.735, 7.722, 7.511], [9.37, 0.597, 7.957], [4.646, 0.41, 12.908], [8.494, 4.187, 7.65], [1.124, 5.967, 8.428], [9.398, 8.479, 7.004], [2.342, 7.92, 7.282], [1.857, 1.486, 6.915], [9.865, 3.35, 10.246], [4.307, 1.366, 10.352], [1.683, 4.265, 14.027], [7.752, 2.47, 12.236], [7.057, 4.287, 8.35], [4.556, 2.937, 12.622], [2.818, 5.676, 6.212], [5.484, 4.293, 8.695], [1.067, 1.92, 13.025], [4.62, 2.615, 6.438], [8.17, 0.663, 5.768], [8.886, 5.684, 7.234], [5.241, 8.184, 11.094], [4.3, 5.566, 12.509], [5.139, 6.751, 10.393], [1.88, 10.378, 6.683], [0.657, 6.86, 13.182], [0.033, 1.92, 10.572], [1.076, 5.89, 10.043], [4.791, 5.529, 7.901], [0.482, 3.102, 13.938], [3.783, 8.621, 11.663], [1.972, 9.331, 7.917], [1.638, 6.504, 6.962], [8.46, 3.269, 11.02], [10.443, 10.239, 12.214], [4.159, 5.58, 10.9], [9.27, 1.555, 6.633], [6.573, 7.714, 5.891], [0.196, 7.148, 10.595], [0.367, 1.914, 6.356], [4.869, 4.063, 5.706], [6.545, 1.653, 11.544], [4.868, 2.918, 8.04], [9.285, 6.987, 6.352], [3.149, 9.836, 8.909], [7.125, 3.679, 13.17], [9.59, 3.572, 8.678], [6.321, 9.27, 5.418], [4.962, 1.587, 11.825], [9.541, 9.507, 8.26], [2.079, 0.501, 10.973], [3.066, 2.214, 6.118], [2.621, 5.815, 10.524], [0.346, 6.641, 5.96], [5.082, 10.294, 19.388], [8.359, 0.368, 18.8], [10.11, 6.016, 19.974], [3.058, 0.866, 22.02], [10.035, 0.653, 19.915], [8.307, 9.958, 21.542], [5.008, 4.483, 19.352], [6.556, 7.553, 23.555], [1.097, 9.999, 19.327], [1.309, 0.479, 17.482], [8.902, 6.053, 17.55], [5.539, 8.79, 16.863], [10.057, 6.114, 22.032], [3.053, 4.74, 23.505], [8.311, 3.449, 23.128], [2.327, 6.347, 15.098], [4.809, 8.701, 23.126], [9.714, 3.82, 18.775], [1.309, 7.23, 21.739], [4.806, 1.984, 21.735], [4.808, 7.232, 21.737], [3.055, 9.99, 23.488], [8.029, 4.258, 15.683], [8.338, 5.248, 19.385], [9.477, 9.293, 18.105], [10.249, 5.383, 15.178], [8.638, 6.242, 12.328], [4.789, 4.338, 15.147], [10.056, 7.552, 23.554], [3.058, 6.113, 22.032], [1.933, 2.942, 19.1], [3.077, 1.696, 17.985], [7.478, 8.974, 15.705], [4.39, 0.099, 17.476], [6.556, 6.116, 22.029], [1.145, 4.658, 19.384], [10.061, 2.299, 23.548], [2.646, 9.2, 14.326], [8.308, 8.704, 23.127], [4.36, 5.122, 17.506], [8.312, 4.708, 21.549], [1.312, 1.984, 21.73], [1.303, 9.955, 21.541], [6.376, 6.972, 16.93], [6.56, 9.996, 23.498], [3.484, 7.875, 16.909], [4.813, 9.956, 21.542], [10.062, 4.742, 23.506], [9.026, 7.906, 16.678], [3.057, 2.296, 23.555], [6.793, 4.239, 18.169], [2.905, 2.673, 16.292], [4.803, 4.706, 21.549], [4.807, 3.449, 23.13], [6.682, 0.907, 19.932], [6.558, 4.742, 23.5], [2.967, 4.558, 16.185], [6.277, 5.129, 16.426], [9.756, 4.107, 16.795], [6.492, 5.861, 19.973], [8.306, 7.232, 21.738], [10.059, 0.864, 22.022], [6.557, 2.302, 23.551], [1.308, 8.699, 23.126], [6.557, 0.867, 22.023], [3.06, 7.55, 23.558], [10.057, 9.994, 23.497], [8.309, 1.983, 21.735], [0.43, 8.083, 16.107], [2.984, 0.366, 19.746], [1.31, 3.448, 23.128], [1.308, 4.704, 21.547], [7.057, 7.944, 14.163], [2.154, 8.161, 15.704], [8.97, 1.59, 17.326], [10.378, 0.915, 16.35], [6.068, 8.296, 12.488], [3.095, 5.774, 19.703], [8.557, 6.975, 14.826], [1.647, 8.183, 19.02], [9.922, 10.436, 14.888], [4.825, 8.344, 19.0], [9.784, 7.51, 12.149], [0.173, 2.652, 15.5], [6.554, 5.91, 14.197], [3.258, 7.437, 18.774], [8.578, 8.941, 13.111], [6.767, 9.713, 18.149], [5.337, 4.392, 13.413], [1.238, 4.88, 17.305], [4.216, 9.234, 13.345], [8.451, 5.18, 14.033], [9.678, 3.815, 13.323], [5.25, 8.554, 14.794], [4.615, 2.613, 18.947]]}, "run_times": ["melt and quench of 2 cells with the learned potential PET-MAD, 64 runs (167 atoms): 2,525 to 5,817 s each on 4 vCPUs (AMD EPYC, Intel Xeon).", "r²SCAN relaxation, 128 runs (167 atoms): 104 to 1,191 s each on 16 vCPUs (AMD EPYC, Intel Xeon).", "HSE06 single point, 4 runs (167 atoms): 773 to 1,158 s each on 16 vCPUs (Intel Xeon)."]}